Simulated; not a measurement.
{"material": "HfO2 with Ce on 9.38% of the cation sites, stress-free", "series": ["Fluorite oxides with 3 Ce on cation sites, in a cell of 32 formula units, stress-free: the host changes", "HfO2 with 3 X on cation sites, in a cell of 32 formula units, stress-free: the element X changes", "HfO2 with n Ce on cation sites, in a cell of 32 formula units, stress-free: the number n changes"], "method": "Plane-wave PAW DFT in our DFT code, with static nuclei, in a neutral periodic cell of 32 formula units, Hf29Ce3O64. Structures were searched with the learned potential PET-MAD, which also proposed the steps, and relaxed on r²SCAN+rVV10's forces at the k-point (¼, ¼, ¼). Values in r²SCAN, PBEsol and LDA are each relaxed again in that functional, on its own lattice, and HSE06's are single points on the r²SCAN+rVV10 structures. Energies, gaps and charges are taken on four k-points that include Γ, after a search for lower electronic states, which also tries spin in the main method, and in the others if the gap is narrow. A gap is between the last filled and the first empty level there, a defect's included. The smooth cutoff is centred at 570 eV, or 510 eV in HSE06. The cell's edges are free and its angles held, but for the monoclinic phase's own. The polar phase's long axis is a, its polar and spacer layers alternate along b, and its polar axis is c. Space groups are those of the pure oxides. Each phase was tested for a plateau by relaxing its atoms further, towards 0.001 eV/Å, and then its cell if they moved, and any fall of over 0.5 meV per formula unit was kept. The cations are in one fixed quasi-random arrangement. Coordinations are Hoppe's effective ones, with their weighted bond lengths. The search for the tetragonal phase leans against forms in which Hf and Zr lose their eighth bond, and of two searches for a sevenfold phase, one that keeps it whole is preferred to one that half collapses. Two cells' levels are lined up by the mean electrostatic potential at their O atoms. There is no vibrational, surface or interface energy.", "known_errors": ["The checks against measurements give mean differences, for r²SCAN+rVV10 unless another method is named. Our marks were set beforehand. A value's is in brackets, and changes between compositions or stresses have to be within 50% of their size, with 80% going the right way.", "The polar phase's lattice constants, against measured ones of HfO2 with Ce, Y or Zr and of ZrO2: 0.6% off on 16 values (mark 1%). This met our marks.", "The HSE06 gap, against a film of Hf0.5Zr0.5O2: 6% too high on 1 value (mark 10%). This met our marks.", "The tetragonal phase's energy over the monoclinic's at 0 K, against the heats of that change in hot HfO2 and ZrO2: 28% too high on 2 values (mark 30%); the change is 98% off. This missed our marks.", "Whether the dopants with which one lab found a high remanent polarisation (Y, La, Sr, Ba, Nd, Sm and Er) favour polar over monoclinic HfO2, at 6.25%, more than those with a low one (Al, Ga, In, Mg, Co and Ni): 42 of 42 pairs go the right way. This met our marks. The order within either group wasn't tested.", "Which way HfO2's phases move with more Y, Sr, Ba, Mg or Ce, against experiment: 5 of 6 go the right way. This met our marks. The wrong one is Mg's.", "Other dopants weren't checked, nor the effects of vacancies or strain.", "VASP's r²SCAN+rVV10 differs by 6% on 23 energies (of 36 meV per formula unit on average).", "In undoped crystals, on 33 energies (of 47 meV per formula unit on average), the differences from the RPA are 6% for r²SCAN+rVV10, 33% for r²SCAN, 13% for PBEsol, 35% for LDA and 50% for HSE06.", "A doped cell's stress-free phases are searched twice, the second time harder. So a lower form may remain.", "Another quasi-random arrangement of the dopants changed 84 energies between phases by 24% on average, and 28 meV per formula unit at most."], "doubts": ["Some of these results are doubtful; see the notes after them."], "energy_over_the_polar_phase_meV_per_formula_unit": {"monoclinic (P2₁/c)": {"r²SCAN+rVV10": -19.8, "r²SCAN": -38.1, "PBEsol": -38.1, "LDA": -24.6, "HSE06": -49.4, "methods_agree_on_the_sign": "yes"}, "antipolar orthorhombic (Pbca)": {"r²SCAN+rVV10": -13.2, "r²SCAN": -9.4, "PBEsol": -10.4, "LDA": -12.2, "HSE06": -7.2, "methods_agree_on_the_sign": "yes"}, "tetragonal (P4₂/nmc)": {"r²SCAN+rVV10": 56.3, "r²SCAN": 59.7, "PBEsol": 49.2, "LDA": 38.1, "HSE06": 55.2, "methods_agree_on_the_sign": "yes"}, "non-polar orthorhombic (Pbcn)": {"r²SCAN+rVV10": 60.8, "r²SCAN": 19.6, "PBEsol": 59.3, "HSE06": -1.6, "methods_agree_on_the_sign": "too close to tell among these, but there is no value in LDA"}}, "lowest_of_these": {"r²SCAN+rVV10": "monoclinic", "r²SCAN": "monoclinic", "PBEsol": "monoclinic", "LDA": "monoclinic", "HSE06": "monoclinic"}, "r²SCAN+rVV10_over_the_polar_phase_in_two_other_quasi_random_arrangements_searched_once_meV_per_formula_unit": [{"monoclinic": -20.3, "antipolar": -13.8, "tetragonal": 59.5, "Pbcn": 71.8}, {"monoclinic": -19.5, "antipolar": -12.5, "tetragonal": 59.1, "Pbcn": 60.6}], "changes": {"from": "HfO2, stress-free", "the monoclinic (P2₁/c) phase's energy over the polar phase's, in meV per formula unit": {"r²SCAN+rVV10": 24.4, "r²SCAN": 23.6, "PBEsol": 22.7, "LDA": 25.0, "HSE06": 19.9, "methods_agree_on_the_sign": "yes"}, "the antipolar orthorhombic (Pbca) phase's energy over the polar phase's, in meV per formula unit": {"r²SCAN+rVV10": 6.6, "r²SCAN": 6.6, "PBEsol": 6.3, "LDA": 6.4, "HSE06": 6.2, "methods_agree_on_the_sign": "yes"}, "the tetragonal (P4₂/nmc) phase's energy over the polar phase's, in meV per formula unit": {"r²SCAN+rVV10": -25.0, "r²SCAN": -23.0, "PBEsol": -26.1, "LDA": -30.2, "HSE06": -22.0, "methods_agree_on_the_sign": "yes"}, "the non-polar orthorhombic (Pbcn) phase's energy over the polar phase's, in meV per formula unit": {"r²SCAN+rVV10": -5.1, "r²SCAN": -0.8, "PBEsol": -3.3, "HSE06": 2.5, "methods_agree_on_the_sign": "no among these, but there is no value in LDA"}, "the polar phase's gap, in eV": {"r²SCAN+rVV10": -2.63, "r²SCAN": -2.68, "PBEsol": -2.32, "LDA": -2.25, "HSE06": -2.18, "methods_agree_on_the_sign": "yes"}, "the polar phase's last filled and first empty levels, in eV": {"HSE06": [0.02, -2.16]}}, "phases": {"polar orthorhombic (Pca2₁)": {"search": "PET-MAD relaxed 51 starts, of which 51 kept this phase, and r²SCAN+rVV10 refined 2.", "r²SCAN+rVV10": {"a_b_c_A": [5.261, 5.06, 5.09], "volume_per_cation_site_A3": 33.87, "by_element": {"Ce": {"coordination": 6.7, "bond_A": 2.264, "bader_charge_e": 2.41}, "Hf": {"coordination": 6.8, "bond_A": 2.135, "bader_charge_e": 2.73}, "O": {"coordination": 3.4, "bond_A": 2.142, "bader_charge_e": -1.35}}, "mean_anion_shifts_from_fluorite_A": {"tetragonal_along_a": 0.344, "polar_along_c": 0.273, "antipolar_along_c": 0.276}, "rms_shift_from_the_pure_phase_A": 0.08}, "r²SCAN": {"a_b_c_A": [5.278, 5.072, 5.106]}, "PBEsol": {"a_b_c_A": [5.256, 5.059, 5.087]}, "LDA": {"a_b_c_A": [5.208, 5.019, 5.045]}, "gap_eV": {"r²SCAN+rVV10": 2.35, "r²SCAN": 2.3, "PBEsol": 2.06, "LDA": 2.12, "HSE06": 3.96}}, "monoclinic (P2₁/c)": {"search": "PET-MAD relaxed 51 starts, of which 51 kept this phase, and r²SCAN+rVV10 refined 2.", "r²SCAN+rVV10": {"a_b_c_A": [5.3, 5.139, 5.215], "angles_deg": [90.0, 90.0, 99.0], "volume_per_cation_site_A3": 35.07, "by_element": {"Ce": {"coordination": 6.7, "bond_A": 2.248, "bader_charge_e": 2.41}, "Hf": {"coordination": 6.7, "bond_A": 2.131, "bader_charge_e": 2.72}, "O": {"coordination": 3.4, "bond_A": 2.14, "bader_charge_e": -1.35}}}, "r²SCAN": {"a_b_c_A": [5.346, 5.165, 5.206], "angles_deg": [90.0, 90.0, 99.3]}, "PBEsol": {"a_b_c_A": [5.314, 5.146, 5.204], "angles_deg": [90.0, 90.0, 99.4]}, "LDA": {"a_b_c_A": [5.252, 5.098, 5.172], "angles_deg": [90.0, 90.0, 99.3]}, "gap_eV": {"r²SCAN+rVV10": 2.44, "r²SCAN": 2.39, "PBEsol": 2.15, "LDA": 2.22, "HSE06": 4.06}, "last_filled_and_first_empty_levels'_shifts_from_the_polar_phase_eV": {"HSE06": [0.01, 0.11]}}, "antipolar orthorhombic (Pbca)": {"search": "PET-MAD relaxed 51 starts, of which 51 kept this phase, and r²SCAN+rVV10 refined 2.", "r²SCAN+rVV10": {"a_b_c_A": [5.247, 5.038, 5.092], "volume_per_cation_site_A3": 33.64, "by_element": {"Ce": {"coordination": 6.8, "bond_A": 2.263, "bader_charge_e": 2.41}, "Hf": {"coordination": 6.8, "bond_A": 2.138, "bader_charge_e": 2.73}, "O": {"coordination": 3.4, "bond_A": 2.144, "bader_charge_e": -1.35}}}, "r²SCAN": {"a_b_c_A": [5.257, 5.053, 5.107]}, "PBEsol": {"a_b_c_A": [5.243, 5.037, 5.089]}, "LDA": {"a_b_c_A": [5.2, 4.996, 5.046]}, "gap_eV": {"r²SCAN+rVV10": 2.46, "r²SCAN": 2.41, "PBEsol": 2.18, "LDA": 2.24, "HSE06": 4.07}, "last_filled_and_first_empty_levels'_shifts_from_the_polar_phase_eV": {"HSE06": [-0.11, 0.0]}}, "tetragonal (P4₂/nmc)": {"search": "PET-MAD relaxed 51 starts, of which 51 kept this phase, and r²SCAN+rVV10 refined 3.", "r²SCAN+rVV10": {"a_b_c_A": [5.195, 5.082, 5.089], "volume_per_cation_site_A3": 33.59, "by_element": {"Ce": {"coordination": 7.7, "bond_A": 2.3, "bader_charge_e": 2.42}, "Hf": {"coordination": 6.6, "bond_A": 2.143, "bader_charge_e": 2.74}, "O": {"coordination": 3.4, "bond_A": 2.157, "bader_charge_e": -1.35}}, "rms_shift_from_the_pure_phase_A": 0.09, "share_of_Hf_and_Zr_with_eight_bonds_of_those_that_vacancies_allow": 1}, "r²SCAN": {"a_b_c_A": [5.225, 5.095, 5.099]}, "PBEsol": {"a_b_c_A": [5.181, 5.078, 5.087]}, "LDA": {"a_b_c_A": [5.113, 5.037, 5.049]}, "gap_eV": {"r²SCAN+rVV10": 2.61, "r²SCAN": 2.56, "PBEsol": 2.3, "LDA": 2.36, "HSE06": 4.11}, "last_filled_and_first_empty_levels'_shifts_from_the_polar_phase_eV": {"HSE06": [-0.19, -0.04]}}, "non-polar orthorhombic (Pbcn)": {"search": "PET-MAD relaxed 51 starts, of which 51 kept this phase, and r²SCAN+rVV10 refined 2.", "r²SCAN+rVV10": {"a_b_c_A": [5.683, 4.968, 5.221], "volume_per_cation_site_A3": 36.85, "by_element": {"Ce": {"coordination": 6.0, "bond_A": 2.246, "bader_charge_e": 2.44}, "Hf": {"coordination": 5.8, "bond_A": 2.083, "bader_charge_e": 2.74}, "O": {"coordination": 2.9, "bond_A": 2.092, "bader_charge_e": -1.35}}}, "r²SCAN": {"a_b_c_A": [5.732, 4.961, 5.248]}, "PBEsol": {"a_b_c_A": [5.693, 4.964, 5.22]}, "gap_eV": {"r²SCAN+rVV10": 2.42, "r²SCAN": 2.4, "PBEsol": 2.16, "HSE06": 4.07}, "last_filled_and_first_empty_levels'_shifts_from_the_polar_phase_eV": {"HSE06": [-0.34, -0.23]}}}, "r²SCAN+rVV10_structure_of_the_polar_phase": {"cell_A": [[10.522, 0.0, 0.0], [0.0, 10.12, 0.0], [0.0, 0.0, 10.18]], "fractional_positions": {"Ce": "0.0103 0.0011 0.0049; 0.2398 0.5016 0.2531; 0.5106 0.5028 0.5051", "Hf": "0.0154 0.0094 0.4990; 0.9820 0.2439 0.2520; 0.9828 0.2437 0.7507; 0.0160 0.5108 0.9973; 0.0140 0.5094 0.5035; 0.9831 0.7383 0.2519; 0.9843 0.7403 0.7455; 0.2369 0.0093 0.2514; 0.2324 0.0106 0.7478; 0.2658 0.2385 0.9936; 0.2647 0.2368 0.4995; 0.2333 0.5102 0.7507; 0.2687 0.7406 0.0007; 0.2650 0.7494 0.5040; 0.5186 0.0078 0.9978; 0.5175 0.0110 0.4991; 0.4850 0.2366 0.2420; 0.4839 0.2387 0.7519; 0.5165 0.5083 0.9983; 0.4865 0.7464 0.2508; 0.4849 0.7463 0.7528; 0.7339 0.0100 0.2500; 0.7340 0.0096 0.7481; 0.7653 0.2462 0.0008; 0.7687 0.2406 0.4999; 0.7333 0.5106 0.2484; 0.7363 0.5095 0.7517; 0.7645 0.7383 0.9985; 0.7658 0.7435 0.4993", "O": "0.1370 0.1463 0.1279; 0.1168 0.1470 0.3751; 0.1319 0.1461 0.6241; 0.1214 0.1504 0.8699; 0.0612 0.4076 0.1744; 0.1767 0.4077 0.4446; 0.0657 0.4133 0.6861; 0.1851 0.4118 0.9313; 0.1272 0.6528 0.1205; 0.1124 0.6481 0.3806; 0.1332 0.6457 0.6253; 0.1171 0.6441 0.8723; 0.0714 0.9092 0.1988; 0.1862 0.9172 0.4370; 0.0661 0.9108 0.6799; 0.1893 0.9061 0.9242; 0.3848 0.0998 0.1205; 0.3690 0.1047 0.3728; 0.3829 0.1090 0.6221; 0.3680 0.1039 0.8711; 0.3215 0.3300 0.1660; 0.4170 0.3412 0.4067; 0.3246 0.3480 0.6699; 0.4332 0.3397 0.9262; 0.3922 0.6139 0.1215; 0.3656 0.6236 0.3771; 0.3779 0.6163 0.6325; 0.3670 0.6056 0.8763; 0.3181 0.8419 0.1792; 0.4347 0.8464 0.4301; 0.3192 0.8464 0.6802; 0.4362 0.8402 0.9302; 0.6336 0.1443 0.1231; 0.6163 0.1460 0.3736; 0.6342 0.1470 0.6244; 0.6152 0.1445 0.8751; 0.5649 0.4106 0.1786; 0.6860 0.4053 0.4246; 0.5732 0.4067 0.6941; 0.6854 0.4136 0.9336; 0.6353 0.6450 0.1246; 0.6231 0.6527 0.3720; 0.6363 0.6487 0.6302; 0.6167 0.6451 0.8759; 0.5706 0.9110 0.1782; 0.6846 0.9131 0.4294; 0.5666 0.9134 0.6797; 0.6862 0.9097 0.9277; 0.8771 0.1147 0.1310; 0.8671 0.1055 0.3762; 0.8844 0.1067 0.6246; 0.8592 0.1144 0.8708; 0.8156 0.3436 0.1801; 0.9333 0.3410 0.4294; 0.8191 0.3437 0.6760; 0.9336 0.3407 0.9300; 0.8818 0.6062 0.1242; 0.8663 0.6057 0.3748; 0.8823 0.6074 0.6244; 0.8672 0.6018 0.8744; 0.8240 0.8480 0.1709; 0.9322 0.8409 0.4306; 0.8174 0.8427 0.6779; 0.9306 0.8281 0.9216"}}, "notes_on_the_results": {"doubts": ["In LDA, the Pbcn phase relaxed to a structure nearer to the tetragonal phase. It ended 0.10 Å rms from the pure tetragonal phase, with 0 atoms over 0.7 Å from its sites, and 9% of the way to the polar phase."]}, "run_times": ["one phase's search with PET-MAD, and its r²SCAN+rVV10 relaxations in our DFT code, 15 runs (96 atoms): 221 to 1,000 s each on 4 vCPUs (AMD EPYC).", "one phase's search with PET-MAD, and its r²SCAN+rVV10 relaxations in our DFT code, 5 runs (96 atoms): 176 to 309 s each on 8 vCPUs (AMD EPYC).", "tighter r²SCAN+rVV10 relaxations of the phases in our DFT code, 15 runs (96 atoms): 74 to 204 s each on 8 vCPUs (Intel Xeon).", "r²SCAN+rVV10 single points in our DFT code, with a search for lower electronic states and Bader charges (96 atoms): 1,516 s on 8 vCPUs (AMD EPYC).", "the phases, bands and saddle relaxed again in r²SCAN, in our DFT code, with steps from PET-MAD (96 atoms): 2,618 s on 4 vCPUs (AMD EPYC).", "tighter r²SCAN relaxations of the phases in our DFT code (96 atoms): 418 s on 8 vCPUs (Intel Xeon).", "r²SCAN single points in our DFT code, with a search for lower electronic states (96 atoms): 835 s on 8 vCPUs (AMD EPYC).", "the phases, bands and saddle relaxed again in PBEsol, in our DFT code, with steps from PET-MAD (96 atoms): 2,273 s on 4 vCPUs (AMD EPYC).", "tighter PBEsol relaxations of the phases in our DFT code (96 atoms): 404 s on 8 vCPUs (Intel Xeon).", "PBEsol single points in our DFT code, with a search for lower electronic states (96 atoms): 472 s on 8 vCPUs (AMD EPYC).", "the phases, bands and saddle relaxed again in LDA, in our DFT code, with steps from PET-MAD (96 atoms): 2,333 s on 4 vCPUs (AMD EPYC).", "tighter LDA relaxations of the phases in our DFT code (96 atoms): 230 s on 8 vCPUs (Intel Xeon).", "LDA single points in our DFT code, with a search for lower electronic states (96 atoms): 407 s on 8 vCPUs (AMD EPYC).", "HSE06 single points in our DFT code, with a search for lower electronic states (96 atoms): 118 s on one H200.", "r²SCAN+rVV10 single points in our DFT code, with a search for lower electronic states, 2 runs (96 atoms): 246 to 247 s each on 8 vCPUs (AMD EPYC).", "r²SCAN+rVV10 single points in our DFT code, with a search for lower electronic states (96 atoms): 233 s on 16 vCPUs (AMD EPYC).", "HSE06 single points in our DFT code, with a search for lower electronic states (96 atoms): 114 s on one H100."]}